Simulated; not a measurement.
{"formula": "SrNiPuS3", "space_group": "Cmcm", "property": "plasma frequency and Fermi velocity", "method": {"name": "r²SCAN", "program": "The DFT code and BoltzTraP2 26.3.1", "known_error": "In our tests on 28 metals, its plasma frequencies missed the measured ones by 13% in the median and were mostly too high, most of all in the magnets Fe and FeSn, at 1.7 and 2.6 times the measured."}, "notes": ["BoltzTraP2 interpolated the bands from 396 irreducible k-points. The sums over the Fermi surface are at 300 K, without spin–orbit coupling. The plasma frequency is Drude's, unscreened. All electrons are taken to have one mean free path λ, which isn't calculated. Correlations that make electrons heavier are left out.", "In reality an actinide's 5f bands are much changed by spin–orbit coupling and by correlation, which are left out, so these figures are only a rough guide wherever those bands reach the Fermi level.", "These are the figures of the magnetic order that is given, and can change much with that order.", "The remaining notes are on the crystal's structure and ground state.", "A partly filled 5f shell has several states in r²SCAN, and a calculation can end in one that is up to 0.1 eV per atom above the lowest, with another gap and another ranking of the magnetic orders. In our tests, r²SCAN's volumes for metals with moments on plutonium ran from 6% too small to 10% too large.", "The ground state's moments on plutonium are the spins alone, without the orbital moments that spin–orbit coupling brings. The real moments on plutonium, and their order, may be quite different, and in many such metals they vanish.", "DFT can miss strong correlation in the 5f bands of plutonium, so the real states at the Fermi level may be quite different.", "Without a U, r²SCAN can turn an insulating sulfide or selenide with moments into a metal, as r²SCAN did GaV₄S₈ in our tests, though most such metals had no gap in HSE06 either.", "r²SCAN can give a metal moments that are too large, or that the real one lacks, and can choose the wrong order."], "caution": "The crystal's structure or ground state is in some doubt; see the notes after the results.", "structure": {"cell": {"a": 3.9, "b": 13.014, "c": 10.184}, "sites": [["Sr", "4c", 0, 0.2555, 0.25], ["Ni", "4c", 0, 0.5261, 0.25], ["Pu", "4a", 0, 0, 0], ["S", "4c", 0, 0.9288, 0.25], ["S", "8f", 0, 0.3628, 0.5766]], "relaxed_in": "r²SCAN", "starting_structure": "a calculated one from the Alexandria database"}, "values": {"plasma_frequency_eV": 0.79, "rms_fermi_velocity_1e5_m_per_s": 0.97, "resistivity_times_mean_free_path_1e-16_ohm_m2": 95.3, "lowest_plasma_frequency_eV": 0.33, "highest_plasma_frequency_eV": 1.14, "resistivity_times_mean_free_path_along_best_axis_1e-16_ohm_m2": 46.3, "resistivity_times_mean_free_path_along_worst_axis_1e-16_ohm_m2": 531, "spin_polarisation_of_current_percent": 100}, "ground_state": {"method": "r²SCAN", "program": "dft", "energy_above_hull_meV_per_atom": 20, "magnetic_order": "ferrimagnetic", "kind_of_order_is_decided_in_this_method": false}, "notes_on_the_results": {"notes": ["The plasma frequency is 1.14 eV along c, 0.67 along a and 0.33 along b, with a root mean square of 0.79.", "The resistivity times λ is 46.3 × 10⁻¹⁶ Ω m² along c, 125 along a and 531 along b, with a harmonic mean of 95.3.", "The mean plasma frequency is 0.79 eV for the majority spin and 0.00 eV for the minority spin, which add in squares. In these sums the two spins have 0.55 and 0.00 states per eV and atom. With one relaxation time, the current's spin polarisation is 100%, in favour of the majority spin.", "The remaining notes are on the crystal's structure and ground state.", "The magnetic order is undecided, since the lowest states are too close to rank with confidence."]}, "run_times": {"this_property": ["r²SCAN single point with band energies, 5 runs (12 atoms, 432 k-points, spin-polarised): from 87 s (bands at 396 k-points) to 4.2 min (bands at 320 k-points) on 16 vCPUs, summing to 14 min.", "BoltzTraP2, band interpolation and Boltzmann transport, 3 runs (12 atoms, 11 bands): from 4 s (66 irreducible k-points) to 6 s (396 irreducible k-points) on 4 vCPUs (AMD EPYC), summing to 15 s.", "Together these used 3.8 vCPU-hours."]}}